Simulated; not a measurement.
{"step": "MoNCl* → MoN* + Cl*", "face": "β-Mo₂N(001)", "about": "Part of a network of reactions for the thermal atomic layer deposition of Mo2N on itself. The slab was cut from the crystal at rev-vdW-DF2's lattice (a = 4.244, c = 7.987 Å), and is 10.3 Å thick, with its lowest 67% of atoms held and Mo and N outermost. In rev-vdW-DF2 it had the lowest surface energy of 12 endings with the film's own formula, of 8 low-index faces that aren't polar, each in its smallest cell. In rev-vdW-DF2's tests of this slab with Cl, CO and an adatom, a finer k-mesh than the energies' moved an energy of adsorption by up to 0.03 eV (1.3%), a wider cell (where the site was the same) by 0.01 eV (0.4%), and more held layers by 0.01 eV (0.6%), where the percentages are of those energies' mean size. In rev-vdW-DF2 3.5% of the bulk crystal's phonon modes are imaginary, down to 125i cm⁻¹, so it may distort, though this slab didn't. By that functional's static energies this ending would take up more N wherever the film is stable, so a lone fragment here binds to a face that would probably be partly covered. Vibrations are taken on a rigid slab, so by the reduced mass the stretch of a bond to one of its N, other than H's, can be a quarter or more too low. The film is taken to be this form of the crystal, though it may grow in another, or be amorphous.", "method": "Plane-wave PAW DFT in our DFT code. rev-vdW-DF2 made the structures and vibrations, from starts that learned potentials proposed, and r²SCAN+rVV10, optB88-vdW and RPBE are single points on those structures. optB88-vdW is close kin to rev-vdW-DF2, so their agreement shows little, and RPBE has no dispersion, so it binds large fragments too weakly. A star marks what is adsorbed. Each fragment is alone in its cell on a clean face, where a film that grows is crowded and rough. Energies are electronic, with no zero-point energy unless they say so. The slab is Mo72N36, with its lowest 72 atoms held, in a cell of 1.08 nm² by 25 Å, with a dipole correction. Its k-mesh is 2×2 shifted for structures and 3×3 shifted for energies, which are extrapolated from a Gaussian smearing of 0.2 eV. Each energy had a search for lower electronic states. rev-vdW-DF2's also tested for a magnet, and the other methods have spin only where it found one. Wavenumbers are with the slab held still, so by the reduced mass the stretch of a bond to one of its atoms is too low, by up to about half where that atom is much the lighter. Reactants and products are each at their lowest found, and apart, from runs that aren't among those timed here. Atoms count as bonded within 1.22 times the sum of their covalent radii plus 0.1 Å, and hollows of different stacking aren't told apart.", "search": "The learned potential PET-MAD began 18 scans and 40 guesses with the bonds half made, and refined the lowest, which it also tried at 24 other places. Another learned potential climbed from 32 copies of the lowest tops. DFT tried 4 of the lowest paths, and a lower one may exist. Moves between sites and conformers are taken to be faster than the step. One calculator jumped between all these structures, which is the likely cause of any warning on its trajectory's energy.", "known_errors": ["Against 15 barriers of small molecules on Ru, Rh, Ir and NiAl, derived from measurements (three are those of functionals that match molecular beams, one of them RPBE), the mean absolute error was 0.41 eV (46% of the mean size) in rev-vdW-DF2, 0.50 (55%) in r²SCAN+rVV10, 0.35 (39%) in optB88-vdW and 0.16 (18%) in RPBE. On average rev-vdW-DF2 put the 7 from the gas 0.56 eV (77%) too low, the 5 splittings on the surface 0.29 eV (31%) too low and the 3 recombinations 0.28 eV (22%) too high. In rev-vdW-DF2, 29 differences between them of over 0.2 eV (0.87 on average) were 58% off, and 86% had the right sign. So rev-vdW-DF2 missed our pass mark (0.2 eV and 25%, with differences under 50% off and 85% right in sign). RPBE met it. Trends between faces are barely tested. No measured case had a halogen, a precursor or a large ligand, or was on Mo or a silicide.", "In all 26 whole reactions that were checked against tabulated enthalpies (of metal halides, carbonyls and RuO₄), all four methods put the way from the gaseous precursor to the film too far uphill, by a mean 1.6 to 1.9 eV a molecule (47% to 57% of the mean size). Their spread doesn't show this error, and how it's shared among the steps is unknown.", "A random 162 steps were searched again on PET-MAD alone, about three times as hard and from another seed. In rev-vdW-DF2 its top was over 0.1 eV lower (about 14% of a typical barrier) in 24, and that much higher in 11. Only 10 of the lower ones were converged saddles that lead to the products, and those were at most 0.5 eV lower.", "As a test of the program alone, VASP made r²SCAN+rVV10 single points on the same structures for 1099 steps of smaller fragments without spin. Its barriers differed from our DFT code's by a mean 0.004 eV (0.6% of their mean size), and by at most 0.03."], "outcome": "The top is a saddle that was converged on DFT's forces, with a negative curvature along its mode. DFT relaxations from its two sides gave the structures before and after it. Those could stop at 0.05 eV/Å, so either may be a shelf and no true minimum.", "top_above_the_reactants_eV": {"rev-vdW-DF2": 0.72, "r²SCAN+rVV10": 0.79, "optB88-vdW": 0.72, "RPBE": 1.03, "range": "0.31 eV, 38% of their mean size (0.07 eV without RPBE)"}, "reaction_energy_eV": {"rev-vdW-DF2": 0.62, "r²SCAN+rVV10": 0.71, "optB88-vdW": 0.6, "RPBE": 0.86, "range": "0.26 eV, 37% of their mean size (0.11 eV without RPBE)", "signs": "agree"}, "rates": {"about": "By transition-state theory, at kT/h over the highest in free energy of the top and the two sides, with no tunnelling, diffusion or count of equivalent paths. Where two fragments meet, a constant is per site, and is to be multiplied by both coverages. The adsorbate's atoms vibrate harmonically on a rigid slab, with imaginary modes and those under 50 cm⁻¹ raised to that, which understates the entropy of what is loosely bound.", "°C": [200, 300, 400], "forward": {"rev-vdW-DF2_zero_point_change_to_the_top_eV": -0.02, "rev-vdW-DF2_prefactor_over_the_top_at_300_°C_per_s": "4.3e+12", "log10_rate_constant_per_s": {"rev-vdW-DF2": [5.1, 6.5, 7.4], "r²SCAN+rVV10": [4.4, 5.8, 6.9], "optB88-vdW": [5.1, 6.4, 7.3], "RPBE": [1.8, 3.7, 5.0], "range": [3.3, 2.8, 2.4], "range_without_RPBE": [0.7, 0.7, 0.5]}}, "backward": {"rev-vdW-DF2_zero_point_change_to_the_top_eV": -0.01, "rev-vdW-DF2_prefactor_over_the_top_at_300_°C_per_s": "2.6e+12", "log10_rate_constant_per_s": {"rev-vdW-DF2": [11.4, 11.6, 11.7], "r²SCAN+rVV10": [11.6, 11.7, 11.8], "optB88-vdW": [11.2, 11.4, 11.6], "RPBE": [10.6, 10.9, 11.1], "range": [1.0, 0.8, 0.7], "range_without_RPBE": [0.4, 0.3, 0.2]}}}, "in_rev-vdW-DF2": {"apart": {"MoNCl*": "Mo to 4 Mo; Cl to 1 Mo; N to 1 Mo", "MoN*": "Mo to 4 Mo; N to 2 Mo", "Cl*": "Cl to 2 Mo"}, "along_the_path": {"before": {"eV_against_the_top_on_the_structures_mesh": -0.31, "parting_Mo1–Cl2_Å": 2.43, "bonded": "Mo to 4 Mo; Cl to 1 Mo; N to 2 Mo"}, "top": {"eV_against_the_top_on_the_structures_mesh": 0.0, "parting_Mo1–Cl2_Å": 3.88, "bonded": "Mo to 4 Mo; Cl to 3 Mo; N to 2 Mo"}, "after": {"eV_against_the_top_on_the_structures_mesh": -0.14, "parting_Mo1–Cl2_Å": 4.46, "bonded": "Mo to 4 Mo; Cl to 2 Mo; N to 2 Mo"}}, "at_the_top": {"bonds_to_the_slab_Å": {"Mo1–Mo(s)": [2.41, 2.53, 3.01, 3.13], "Cl2–Mo(s)": [2.58, 2.69, 2.8], "N3–Mo(s)": [2.08, 2.11]}, "own_bonds_Å": {"Mo1–N3": 1.82}, "bader_charge_e": -1.1, "bader_charges_e": {"Mo1": 0.65, "Cl2": -0.61, "N3": -1.15}, "work_function_eV": {"clean": 4.15, "with_it": 4.1}, "d_band_centre_of_the_bonded_atoms_when_clean_eV": -0.3, "largest_move_of_a_slab_atom_Å": 0.27, "wavenumbers_cm-1": "39 91 122 148 175 202 328 445 727", "structure_Å": "Mo1 0.00 0.00 1.46; Cl2 2.89 -2.58 1.60; N3 0.05 1.81 1.31; Mo(s) -1.47 -0.71 -0.32; Mo(s) 1.44 2.21 -0.23; Mo(s) -1.36 2.12 -0.19; Mo(s) 1.76 -0.75 -0.20; Mo(s) 1.62 -3.65 -0.37; Mo(s) 4.56 -3.58 -0.27"}}, "doubts": ["Some of these results are doubtful; see the notes after them."], "notes_on_the_results": {"doubts": ["On a rigid slab the saddle has no imaginary mode, so its lowest one is left out of the rates."]}, "run_times": ["a search for a fragment's poses with the learned potential PET-MAD (111 atoms): 442 s on 16 vCPUs (Intel Xeon).", "a search for a step's saddles with the learned potential PET-MAD (111 atoms): 991 s on 16 vCPUs (Intel Xeon).", "rev-vdW-DF2 search for a saddle and its ends in our DFT code, with the learned potential PET-MAD choosing the steps, 2 runs (111 atoms): 701 to 5,950 s each on 16 vCPUs (AMD EPYC, Intel Xeon).", "rev-vdW-DF2 relaxation of a slab in our DFT code (108 atoms): 56 s on 16 vCPUs (AMD EPYC).", "rev-vdW-DF2 single point on a slab in our DFT code, with a search for lower electronic states, 3 runs (108 to 111 atoms): 35 to 473 s each on 16 vCPUs (AMD EPYC, Intel Xeon).", "r²SCAN+rVV10 single point on a slab in our DFT code, with a search for lower electronic states, 2 runs (108 to 111 atoms): 240 to 332 s each on 16 vCPUs (AMD EPYC, Intel Xeon).", "optB88-vdW single point on a slab in our DFT code, with a search for lower electronic states, 2 runs (108 to 111 atoms): 223 to 247 s each on 16 vCPUs (Intel Xeon).", "RPBE single point on a slab in our DFT code, with a search for lower electronic states, 2 runs (108 to 111 atoms): 77 to 180 s each on 16 vCPUs (Intel Xeon).", "searches for saddles and their ends with a learned potential, and not DFT (111 atoms): 23 s on one shared H100.", "rev-vdW-DF2 force constants of an adsorbate by finite differences in our DFT code (111 atoms): 722 s on 16 vCPUs (Intel Xeon)."]}